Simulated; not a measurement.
{"formula": "KAgMgS2", "space_group": "P2/c", "property": "band gap", "method": {"name": "HSE06, without phonons or spin–orbit coupling, but for the values that name the coupling", "program": "dft", "known_error": "In our tests on 80 compounds of Cu or Ag, HSE06 missed the measured gap by 0.35 eV on average, and was usually too narrow."}, "notes": ["HSE06's band edges were sought on its k-mesh, at points where the ground state's bands lie at or near their edges, and where its own levels pointed to a narrower gap. So a place that symmetry doesn't fix is usually taken from those bands, and is only rough.", "Coordinates of k are in the reciprocal axes of the conventional cell."], "structure": {"cell": {"a": 7.188, "b": 5.886, "c": 6.139, "beta": 109.46}, "sites": [["K", "2e", 0, 0.2646, 0.25], ["Ag", "2b", 0.5, 0.5, 0], ["Mg", "2f", 0.5, 0.9982, 0.25], ["S", "4g", 0.2726, 0.1975, 0.9118]], "relaxed_in": "r²SCAN+rVV10", "starting_structure": "a calculated one from the Alexandria database"}, "values": {"band_gap_eV": 3.18, "gap_type": "indirect, but nearly direct", "valence_top_at": "Γ", "conduction_bottom_at": "near k = (0, 0.07, 0)", "least_direct_gap_eV": 3.2, "least_direct_gap_at": "Γ", "band_gap_with_spin_orbit_eV": 3.17}, "ground_state": {"method": "r²SCAN+rVV10", "program": "dft", "energy_above_hull_meV_per_atom": 34, "band_gap_eV": 2.61, "magnetic_order": "none"}, "notes_on_the_results": {"notes": ["At their nearest, the two edges' k-points lie 0.08 Å⁻¹ apart.", "The gap with spin–orbit coupling is HSE06's, less the 0.01 eV that the coupling takes from the gap in r²SCAN on this structure."]}, "run_times": {"this_property": ["HSE06 single point with band energies (10 atoms, 40 k-points, bands at 3 k-points): 21 s on 16 vCPUs (Intel Xeon).", "r²SCAN single point, 2 runs (10 atoms): 12 s (40 k-points) and 24 s (160 k-points) on 4 vCPUs (Intel Xeon).", "r²SCAN single point with band energies (10 atoms, 40 k-points, bands at 106 k-points): 9 s on 16 vCPUs (Intel Xeon).", "r²SCAN single point with band energies, 2 runs (10 atoms, 40 k-points): 9 s (bands at 16 k-points) and 13 s (bands at 8 k-points) on 4 vCPUs (Intel Xeon).", "r²SCAN+SOC single point with band energies (10 atoms, 40 k-points, with a search for the band edges over many further k-points): 13 s on 16 vCPUs (Intel Xeon).", "Together these used 15 vCPU-minutes.", "Of these, the runs added for a study of the band edges with spin–orbit coupling (methods run: r²SCAN, r²SCAN+SOC) used 9.7 vCPU-minutes.", "A calculation may also rest on runs that weren't added for it."]}}